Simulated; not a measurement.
{"formula": "Ni2FeS4", "space_group": "Imma", "property": "band gap", "method": {"name": "HSE06, without phonons or spin–orbit coupling", "program": "dft", "known_error": "In our tests HSE06 left no gap in two magnets that are measured to have one of about 1 eV or more."}, "notes": ["The calculation keeps the crystal's symmetry, so it could miss a gap that needs orbitals or charges to order, or atoms to pair.", "The remaining notes are on the crystal's structure and ground state.", "Without a U, r²SCAN can turn an insulating sulfide or selenide with moments into a metal, as r²SCAN did GaV₄S₈ in our tests, though most such metals had no gap in HSE06 either.", "r²SCAN can give a metal moments that are too large, or that the real one lacks, and can choose the wrong order."], "caution": "Some of these results are doubtful; see the notes after them.", "values": {"band_gap_eV": 0.0}, "structure": {"cell": {"a": 6.498, "b": 6.73, "c": 9.427}, "sites": [["Ni", "4a", 0, 0, 0], ["Ni", "4e", 0, 0.25, 0.6273], ["Fe", "4c", 0.25, 0.25, 0.25], ["S", "8h", 0, 0.0148, 0.2424], ["S", "8i", 0.2363, 0.25, 0.0102]], "relaxed_in": "r²SCAN", "starting_structure": "a calculated one from the Alexandria database"}, "ground_state": {"method": "r²SCAN", "program": "dft", "energy_above_hull_meV_per_atom": 33, "band_gap_eV": 0.0, "magnetic_order": "ferrimagnetic"}, "notes_on_the_results": {"notes": ["Neither spin has a gap at the Fermi level in HSE06.", "The moments change markedly in HSE06: one on Ni is 1.22 μB, against 0.18 μB in r²SCAN.", "The remaining notes are on the crystal's structure and ground state.", "The crystal lies 33 meV per atom above another structure of this formula, one from the Materials Project in space group Fd-3m."]}, "run_times": {"this_property": ["HSE06 single point with band energies, 2 runs (14 atoms, 75 k-points, bands at 10 k-points, spin-polarised): 86 s to 1.9 min each on 16 vCPUs (AMD EPYC).", "PBEsol+U single point, 6 runs (14 atoms, 16 k-points, spin-polarised): 7 to 14 s each on 4 vCPUs, summing to 63 s.", "PBEsol+U search for the lowest filling of the orbitals (14 atoms, 16 k-points, spin-polarised, light settings): 6.8 min on 4 vCPUs (Intel Xeon).", "Together these used 85 vCPU-minutes."]}}